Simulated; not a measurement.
{"step": "cyclo[CCCHCHCHCH]* → CCHCHCHCHC*", "face": "Ru(10-11)", "about": "Part of a network of reactions for the thermal atomic layer deposition of Ru on itself. The slab was cut from the crystal at rev-vdW-DF2's lattice (a = 2.711, c = 4.276 Å), and is 6.5 Å thick, with its lowest 50% of atoms held. In rev-vdW-DF2 its surface energy is 10% above that of the lowest face that was tried, (0001). In rev-vdW-DF2's tests of this slab with Cl, CO and an adatom, a finer k-mesh than the energies' moved an energy of adsorption by up to 0.02 eV (1.0%), a wider cell (where the site was the same) by 0.008 eV (0.4%), and more held layers by 0.09 eV (4.8%), where the percentages are of those energies' mean size.", "method": "Plane-wave PAW DFT in our DFT code. rev-vdW-DF2 made the structures and vibrations, from starts that learned potentials proposed, and r²SCAN+rVV10, optB88-vdW and RPBE are single points on those structures. optB88-vdW is close kin to rev-vdW-DF2, so their agreement shows little, and RPBE has no dispersion, so it binds large fragments too weakly. A star marks what is adsorbed. Each fragment is alone in its cell on a clean face, where a film that grows is crowded and rough. Energies are electronic, with no zero-point energy unless they say so. The slab is Ru56, with its lowest 28 atoms held, in a cell of 0.93 nm² by 25 Å, with a dipole correction. Its k-mesh is 2×2 shifted for structures and 3×3 for energies, which are extrapolated from a Gaussian smearing of 0.2 eV. Each energy had a search for lower electronic states. rev-vdW-DF2's also tested for a magnet, and the other methods have spin only where it found one. Wavenumbers are with the slab held still, so by the reduced mass the stretch of a bond to one of its atoms is too low, by up to about half where that atom is much the lighter. Reactants and products are each at their lowest found, and apart, from runs that aren't among those timed here. Atoms count as bonded within 1.22 times the sum of their covalent radii plus 0.1 Å, and hollows of different stacking aren't told apart.", "search": "The learned potential PET-MAD began 18 scans and 40 guesses with the bonds half made, and refined the lowest, which it also tried at 24 other places. Another learned potential climbed from 32 copies of the lowest tops. DFT tried 3 of the lowest paths, and a lower one may exist. Moves between sites and conformers are taken to be faster than the step. One calculator jumped between all these structures, which is the likely cause of any warning on its trajectory's energy.", "known_errors": ["Against 15 barriers of small molecules on Ru, Rh, Ir and NiAl, derived from measurements (three are those of functionals that match molecular beams, one of them RPBE), the mean absolute error was 0.41 eV (46% of the mean size) in rev-vdW-DF2, 0.50 (55%) in r²SCAN+rVV10, 0.35 (39%) in optB88-vdW and 0.16 (18%) in RPBE. On average rev-vdW-DF2 put the 7 from the gas 0.56 eV (77%) too low, the 5 splittings on the surface 0.29 eV (31%) too low and the 3 recombinations 0.28 eV (22%) too high. In rev-vdW-DF2, 29 differences between them of over 0.2 eV (0.87 on average) were 58% off, and 86% had the right sign. So rev-vdW-DF2 missed our pass mark (0.2 eV and 25%, with differences under 50% off and 85% right in sign). RPBE met it. Trends between faces are barely tested. No measured case had a halogen, a precursor or a large ligand, or was on Mo or a silicide.", "A random 162 steps were searched again on PET-MAD alone, about three times as hard and from another seed. In rev-vdW-DF2 its top was over 0.1 eV lower (about 14% of a typical barrier) in 24, and that much higher in 11. Only 10 of the lower ones were converged saddles that lead to the products, and those were at most 0.5 eV lower.", "As a test of the program alone, VASP made r²SCAN+rVV10 single points on the same structures for 1099 steps of smaller fragments without spin. Its barriers differed from our DFT code's by a mean 0.004 eV (0.6% of their mean size), and by at most 0.03."], "outcome": "The top is a saddle that was converged on DFT's forces, with a negative curvature along its mode. DFT relaxations from its two sides gave the structures before and after it. Those could stop at 0.05 eV/Å, so either may be a shelf and no true minimum.", "top_above_the_reactants_eV": {"rev-vdW-DF2": 1.28, "r²SCAN+rVV10": 1.32, "optB88-vdW": 1.34, "RPBE": 1.31, "range": "0.06 eV, 5% of their mean size (0.06 eV without RPBE)"}, "reaction_energy_eV": {"rev-vdW-DF2": -0.62, "r²SCAN+rVV10": -0.77, "optB88-vdW": -0.43, "RPBE": -0.54, "range": "0.34 eV, 58% of their mean size (0.34 eV without RPBE)", "signs": "agree"}, "rates": {"about": "By transition-state theory, at kT/h over the highest in free energy of the top and the two sides, with no tunnelling, diffusion or count of equivalent paths. Where two fragments meet, a constant is per site, and is to be multiplied by both coverages. The adsorbate's atoms vibrate harmonically on a rigid slab, with imaginary modes and those under 50 cm⁻¹ raised to that, which understates the entropy of what is loosely bound.", "°C": [200, 300, 400], "forward": {"rev-vdW-DF2_zero_point_change_to_the_top_eV": -0.1, "rev-vdW-DF2_prefactor_over_the_top_at_300_°C_per_s": "1.4e+13", "log10_rate_constant_per_s": {"rev-vdW-DF2": [0.5, 2.8, 4.4], "r²SCAN+rVV10": [0.1, 2.5, 4.1], "optB88-vdW": [-0.1, 2.3, 4.0], "RPBE": [0.2, 2.6, 4.2], "range": [0.6, 0.5, 0.4], "range_without_RPBE": [0.6, 0.5, 0.4]}}, "backward": {"rev-vdW-DF2_zero_point_change_to_the_top_eV": 0.0, "rev-vdW-DF2_prefactor_over_the_top_at_300_°C_per_s": "1.4e+13", "log10_rate_constant_per_s": {"rev-vdW-DF2": [-7.2, -3.6, -1.1], "r²SCAN+rVV10": [-9.2, -5.2, -2.5], "optB88-vdW": [-5.8, -2.4, -0.1], "RPBE": [-6.5, -3.1, -0.6], "range": [3.4, 2.8, 2.4], "range_without_RPBE": [3.4, 2.8, 2.4]}}}, "in_rev-vdW-DF2": {"apart": {"cyclo[CCCHCHCHCH]*": "C to 2 Ru (×2); C to 1 Ru (×4)", "CCHCHCHCHC*": "C to 4 Ru (×2); C to 1 Ru (×3); C to 2 Ru; H to 1 Ru"}, "along_the_path": {"before": {"eV_against_the_top_on_the_structures_mesh": -0.56, "parting_C1–C2_Å": 1.44, "bonded": "C to 2 Ru (×2); C to 1 Ru (×4)"}, "top": {"eV_against_the_top_on_the_structures_mesh": 0.0, "parting_C1–C2_Å": 1.86, "bonded": "C to 3 Ru (×2); C to 1 Ru (×4)"}, "after": {"eV_against_the_top_on_the_structures_mesh": -0.57, "parting_C1–C2_Å": 2.63, "bonded": "C to 3 Ru (×2); C to 1 Ru (×4)"}}, "at_the_top": {"bonds_to_the_slab_Å": {"C1–Ru(s)": [2.02, 2.06, 2.37], "C2–Ru(s)": [2.02, 2.06, 2.36], "C3–Ru(s)": [2.43], "C5–Ru(s)": [2.23], "C7–Ru(s)": [2.22], "C9–Ru(s)": [2.44]}, "own_bonds_Å": {"C1–C2": 1.86, "C2–C3": 1.42, "C3–C5": 1.47, "C5–C7": 1.46, "C1–C9": 1.42, "C7–C9": 1.47}, "bader_charge_e": -0.96, "bader_charges_e": {"C1": -0.39, "C2": -0.39, "C3": -0.08, "C5": -0.12, "C7": -0.12, "C9": -0.08}, "work_function_eV": {"clean": 5.2, "with_it": 4.5}, "d_band_centre_of_the_bonded_atoms_when_clean_eV": -1.38, "largest_move_of_a_slab_atom_Å": 0.2, "wavenumbers_cm-1": "483i 108 180 243 279 294 377 447 496 497 543 589 735 745 794 810 847 929 976 1108 1148 1153 1256 1333 1338 1360 3007 3007 3026 3038", "structure_Å": "C1 0.00 0.00 1.24; C2 0.00 1.86 1.23; C3 -1.11 2.44 1.90; H4 -0.97 3.29 2.58; C5 -2.35 1.66 2.05; H6 -3.12 2.13 2.68; C7 -2.35 0.20 2.06; H8 -3.12 -0.26 2.68; C9 -1.11 -0.58 1.90; H10 -0.97 -1.43 2.58; Ru(s) -0.66 0.93 -0.48; Ru(s) -0.70 -1.75 -0.20; Ru(s) 1.60 -0.43 0.07; Ru(s) -0.70 3.60 -0.20; Ru(s) 1.60 2.28 0.07; Ru(s) -3.27 0.92 0.17"}}, "run_times": ["a search for a fragment's poses with the learned potential PET-MAD (66 atoms): 866 s on 16 vCPUs (Intel Xeon).", "a search for a step's saddles with the learned potential PET-MAD (66 atoms): 1,126 s on 16 vCPUs (Intel Xeon).", "rev-vdW-DF2 search for a saddle and its ends in our DFT code, with the learned potential PET-MAD choosing the steps, 2 runs (66 atoms): 259 to 331 s each on 16 vCPUs (AMD EPYC).", "rev-vdW-DF2 relaxation of a slab in our DFT code (56 atoms): 27 s on 16 vCPUs (AMD EPYC).", "rev-vdW-DF2 single point on a slab in our DFT code, with a search for lower electronic states, 3 runs (56 to 66 atoms): 19 to 386 s each on 16 vCPUs (AMD EPYC, Intel Xeon).", "r²SCAN+rVV10 single point on a slab in our DFT code, with a search for lower electronic states, 2 runs (56 to 66 atoms): 107 to 148 s each on 16 vCPUs (AMD EPYC).", "optB88-vdW single point on a slab in our DFT code, with a search for lower electronic states, 2 runs (56 to 66 atoms): 68 to 109 s each on 16 vCPUs (Intel Xeon).", "RPBE single point on a slab in our DFT code, with a search for lower electronic states, 2 runs (56 to 66 atoms): 29 to 51 s each on 16 vCPUs (AMD EPYC, Intel Xeon).", "searches for saddles and their ends with a learned potential, and not DFT (66 atoms): 17 s on one shared H100.", "rev-vdW-DF2 force constants of an adsorbate by finite differences in our DFT code, 2 runs (66 atoms): 369 to 822 s each on 16 vCPUs (AMD EPYC, Intel Xeon)."]}